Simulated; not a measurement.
{"fragment": "Co(Me-amd)2", "formula": "CoC8H18N4", "covered_by": "Si*, 24 in the cell, or 16.1 a nm²", "abbreviations": {"Me-amd": "N,N'-dimethylacetamidinate, C4H9N2"}, "face": "CoSi₂(111)", "about": "Part of a network of reactions for the thermal atomic layer deposition of CoSi2 on itself. The slab was cut from the crystal at rev-vdW-DF2's lattice (a = 5.349 Å), and is 10.7 Å thick, with its lowest 50% of atoms held and Si outermost. In rev-vdW-DF2 it had the lowest surface energy of 18 endings of 9 low-index faces that aren't polar, each in its smallest cell, at chemical potentials midway between those of the film's equilibria with its two neighbouring solids. In rev-vdW-DF2's tests of this slab with Cl, CO and an adatom, a finer k-mesh than the energies' moved an energy of adsorption by up to 0.02 eV (1.6%), a wider cell (where the site was the same) by 0.01 eV (1.2%), and more held layers by 0.09 eV (7.5%), where the percentages are of those energies' mean size.", "method": "Plane-wave PAW DFT in our DFT code. rev-vdW-DF2 made the structures and vibrations, from starts that learned potentials proposed, and r²SCAN+rVV10, optB88-vdW and RPBE are single points on those structures. optB88-vdW is close kin to rev-vdW-DF2, so their agreement shows little. RPBE has no dispersion, so it binds large fragments too weakly, to the slab and to each other. A star marks what is adsorbed. Energies are electronic, with no zero-point energy unless they say so. PET-MAD ran with D3 dispersion. The slab is Co48Si96, with its lowest 72 atoms held, in a cell of 1.49 nm² by 32.5 Å, with a dipole correction. Its k-mesh is 2×2 shifted for structures and 3×3 shifted for energies, which are extrapolated from a Gaussian smearing of 0.2 eV. Each energy had a search for lower electronic states. rev-vdW-DF2's also tested for a magnet, and the other methods have spin only where it found one. In a bond or a structure the slab's atoms are marked (s) and the layer's (l), and z is from the slab's highest atom under the layer alone. Atoms count as bonded within 1.22 times the sum of their covalent radii plus 0.1 Å, and hollows of different stacking aren't told apart. Wavenumbers are with the slab held still, so by the reduced mass the stretch of a bond to one of its atoms is too low, by up to about half where that atom is much the lighter. The layer is held still too, so the stretch of a heavy atom's bond to one of its light atoms can be several times too low. The layer serves as the surface. Its atoms stay near their places in the lowest arrangement found in which all touch the slab, and none of the slab's moves by over about 1.8 Å. Each energy is taken against that layer alone. Whatever the equation names is added to the whole layer. Whether such a layer would form, or last at a process's temperature, isn't tested here.", "the_layer_alone_in_rev-vdW-DF2": {"copies_by_their_bonds": {"Si to 1 Si": 12, "Si to 1 Co and 3 Si": 12}, "contacts_of_bonding_length_between_copies": {"Si–Si": 36}}, "known_errors": ["Against 9 binding energies of H, O and small molecules on Ru, Rh and Ir, derived from measurements, the mean absolute error was 0.33 eV (29% of the mean size) in rev-vdW-DF2, 0.49 (43%) in r²SCAN+rVV10, 0.33 (29%) in optB88-vdW and 0.29 (25%) in RPBE. In rev-vdW-DF2, all of them were too strong. RPBE's error is mostly that of NH₃ and two alkanes, which it binds too weakly or not at all. In rev-vdW-DF2, 7 differences between them of over 0.2 eV (0.61 on average) were 25% off, and 100% had the right sign. So rev-vdW-DF2 missed our pass mark (0.2 eV and 25%, with differences under 50% off and 85% right in sign). Trends between faces are barely tested. No measured case had a halogen, a precursor or a large ligand, or was on Mo or a compound.", "In all 26 whole reactions that were checked against tabulated enthalpies (of metal halides, carbonyls and RuO₄), all four methods put the way from the gaseous precursor to the film too far uphill, by a mean 1.6 to 1.9 eV a molecule (47% to 57% of the mean size). Their spread doesn't show this error, and how it's shared among the steps is unknown.", "That check is of clean faces. Among spectators only two values were checked, water's binding among O on Ru and CO's barrier to burning among O on Rh (with 0.44 of a layer, against the measured 0.5), and the mean absolute error was 0.18 eV (20% of the mean size) in rev-vdW-DF2, 0.33 (37%) in r²SCAN+rVV10, 0.18 (21%) in optB88-vdW and 0.27 (30%) in RPBE. These are too few for a pass.", "A lower arrangement may exist. A fragment that is no step's reactant has seldom had such a start.", "Of 161 random states and tops on covered faces, a search twice as long from another seed found one lower by over 0.1 eV for 29 (18%), by 1.12 eV at most, and only a higher one for 25. It found one for 1 of the 2 that had none.", "In 14 random cases with no spin in the narrower cells, VASP's r²SCAN+rVV10 gave the saddles' heights over their two ends within 0.008 eV of this program's on average (1.0% of their mean size), and 0.04 eV at worst."], "search": "The learned potential PET-MAD relaxed 112 starts, and then 96 changes to the lowest. The starts brought the free molecule down onto the layer, and as that could bond its centre to the surface, 72 more were docked. Another learned potential relaxed the lowest again, with more starts. DFT relaxed 4 of the proposed structures.", "reaction": "Co(Me-amd)2(g) → Co(Me-amd)2*", "its_energy_eV": {"covered": {"rev-vdW-DF2": -3.91, "r²SCAN+rVV10": -4.03, "optB88-vdW": -3.95, "RPBE": -1.56, "range": "2.47 eV, 73% of their mean size (0.12 eV without RPBE)", "signs": "agree"}, "clean": {"rev-vdW-DF2": -4.1, "r²SCAN+rVV10": -4.21, "optB88-vdW": -4.09, "RPBE": -1.79}}, "rise_from_the_clean_face_eV": {"rev-vdW-DF2": 0.19, "r²SCAN+rVV10": 0.18, "optB88-vdW": 0.14, "RPBE": 0.23, "range": "0.09 eV, 49% of their mean size (0.05 eV without RPBE)", "signs": "agree"}, "in_rev-vdW-DF2": {"bonded": "Co to 4 Si; N to 1 Si (×2)", "bonded_on_the_clean_face": "Co to 2 Co and 4 Si; N to 1 Si (×2)", "bonds_to_the_slab_Å": {"Co1–Si(l)": [2.16, 2.23, 2.41, 2.42], "N6–Si(l)": [1.84], "N21–Si(l)": [1.84]}, "own_bonds_Å": {"C2–N6": 1.46, "N6–C7": 1.36, "C7–C8": 1.5, "Co1–N12": 2.03, "C7–N12": 1.31, "N12–C13": 1.46, "C17–N21": 1.46, "N21–C22": 1.36, "C22–C23": 1.5, "Co1–N27": 2.03, "C22–N27": 1.31, "N27–C28": 1.46}, "bader_charge_e": -1.38, "bader_charges_e": {"Co1": -0.02, "C2": 0.33, "N6": -1.41, "C7": 1.01, "C8": 0.01, "N12": -1.12, "C13": 0.33, "C17": 0.33, "N21": -1.41, "C22": 1.02, "C23": 0.01, "N27": -1.12, "C28": 0.33}, "work_function_eV": {"the_layer_alone": 5.13, "with_it": 3.5}, "structure_Å": "Co1 0.00 0.00 3.48; C2 0.90 -3.82 5.15; H3 0.05 -4.31 4.66; H4 1.78 -4.49 5.08; H5 0.63 -3.69 6.21; N6 1.12 -2.52 4.53; C7 1.72 -1.51 5.22; C8 2.68 -1.82 6.34; H9 2.70 -2.89 6.58; H10 3.69 -1.53 6.03; H11 2.44 -1.25 7.25; N12 1.49 -0.28 4.83; C13 2.30 0.78 5.41; H14 1.99 1.00 6.45; H15 3.37 0.53 5.40; H16 2.18 1.70 4.82; C17 -3.75 -1.15 5.16; H18 -3.74 -2.12 4.65; H19 -4.77 -0.73 5.09; H20 -3.49 -1.32 6.21; N21 -2.74 -0.30 4.53; C22 -2.17 0.73 5.23; C23 -2.91 1.39 6.36; H24 -2.29 1.48 7.25; H25 -3.19 2.41 6.04; H26 -3.83 0.85 6.61; N27 -1.00 1.15 4.83; C28 -0.48 2.38 5.41; H29 0.36 2.76 4.81; H30 -0.11 2.22 6.44; H31 -1.24 3.18 5.44; Si(l) 0.90 -2.13 2.75; Si(l) -2.28 -0.29 2.75; Si(l) -0.18 -0.33 1.36; Si(l) 0.96 1.65 2.32"}, "notes": ["Each method takes the free molecule at its own lowest spin, with 1 unpaired electron in rev-vdW-DF2, but 3 in r²SCAN+rVV10. On the surface they all began from rev-vdW-DF2's spin, so one that favours another may bind it too weakly, by up to several tenths of an eV."], "run_times": ["a search for a fragment's layers with the learned potential PET-MAD (179 atoms): 16,302 s on 16 vCPUs (Intel Xeon).", "anneals by molecular dynamics, and relaxations with a learned potential, and not DFT (168 atoms): 153 s on one shared H100.", "relaxations with a learned potential, and not DFT, 2 runs (168 to 199 atoms): 1 to 91 s each on one shared H100.", "rev-vdW-DF2 relaxation of a slab in our DFT code, 6 runs (168 to 199 atoms): 102 to 772 s each on 16 vCPUs (AMD EPYC, Intel Xeon).", "rev-vdW-DF2 single point on a slab in our DFT code, with a search for lower electronic states, 3 runs (168 atoms): 45 to 819 s each on 16 vCPUs (AMD EPYC, Intel Xeon).", "a search for a fragment's poses with the learned potential PET-MAD (199 atoms): 3,224 s on 16 vCPUs (AMD EPYC).", "r²SCAN+rVV10 single point on a slab in our DFT code, with a search for lower electronic states, 2 runs (168 to 199 atoms): 458 to 731 s each on 16 vCPUs (AMD EPYC, Intel Xeon).", "optB88-vdW single point on a slab in our DFT code, with a search for lower electronic states, 2 runs (168 to 199 atoms): 122 to 126 s each on 16 vCPUs (AMD EPYC).", "RPBE single point on a slab in our DFT code, with a search for lower electronic states, 2 runs (168 to 199 atoms): 120 to 178 s each on 16 vCPUs (AMD EPYC, Intel Xeon).", "a run of our DFT code that needed more memory (199 atoms): 496 s on 16 vCPUs (Intel Xeon).", "rev-vdW-DF2 single point on a slab in our DFT code, with a search for lower electronic states (199 atoms): 1,373 s on 32 vCPUs (Intel Xeon).", "rev-vdW-DF2 force constants of an adsorbate by finite differences in our DFT code, 6 runs (199 atoms): 1,140 to 3,902 s each on 16 vCPUs (AMD EPYC, Intel Xeon)."]}